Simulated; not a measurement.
{"step": "cyclo[CH2CH2CH2CH2CH2CH2CH2CH]* → cyclo[CH2CH2CH2CH2CH2CH2CHCH]* + H*", "face": "Ir(111)", "about": "Part of a network of reactions for the thermal atomic layer deposition of Ir on itself. The slab was cut from the crystal at rev-vdW-DF2's lattice (a = 3.859 Å), and is 11.1 Å thick, with its lowest 67% of atoms held. In rev-vdW-DF2's tests of this slab with Cl, CO and an adatom, a finer k-mesh than the energies' moved an energy of adsorption by up to 0.02 eV (1.0%), a wider cell (where the site was the same) by 0.05 eV (2.3%), and more held layers by 0.06 eV (2.9%), where the percentages are of those energies' mean size.", "method": "Plane-wave PAW DFT in our DFT code. rev-vdW-DF2 made the structures and vibrations, from starts that learned potentials proposed, and r²SCAN+rVV10, optB88-vdW and RPBE are single points on those structures. optB88-vdW is close kin to rev-vdW-DF2, so their agreement shows little, and RPBE has no dispersion, so it binds large fragments too weakly. A star marks what is adsorbed. Each fragment is alone in its cell on a clean face, where a film that grows is crowded and rough. Energies are electronic, with no zero-point energy unless they say so. The slab is Ir96, with its lowest 64 atoms held, in a cell of 1.03 nm² by 30 Å, with a dipole correction. Its k-mesh is 2×2 shifted for structures and 3×3 shifted for energies, which are extrapolated from a Gaussian smearing of 0.2 eV. Each energy had a search for lower electronic states. rev-vdW-DF2's also tested for a magnet, and the other methods have spin only where it found one. Wavenumbers are with the slab held still, so by the reduced mass the stretch of a bond to one of its atoms is too low, by up to about half where that atom is much the lighter. Reactants and products are each at their lowest found, and apart, from runs that aren't among those timed here. Atoms count as bonded within 1.22 times the sum of their covalent radii plus 0.1 Å, and hollows of different stacking aren't told apart.", "search": "The learned potential PET-MAD began 18 scans and 40 guesses with the bonds half made, and refined the lowest, which it also tried at 24 other places. DFT tried 3 of the lowest paths, and a lower one may exist. Moves between sites and conformers are taken to be faster than the step. One calculator jumped between all these structures, which is the likely cause of any warning on its trajectory's energy.", "known_errors": ["Against 15 barriers of small molecules on Ru, Rh, Ir and NiAl, derived from measurements (three are those of functionals that match molecular beams, one of them RPBE), the mean absolute error was 0.41 eV (46% of the mean size) in rev-vdW-DF2, 0.50 (55%) in r²SCAN+rVV10, 0.35 (39%) in optB88-vdW and 0.16 (18%) in RPBE. On average rev-vdW-DF2 put the 7 from the gas 0.56 eV (77%) too low, the 5 splittings on the surface 0.29 eV (31%) too low and the 3 recombinations 0.28 eV (22%) too high. In rev-vdW-DF2, 29 differences between them of over 0.2 eV (0.87 on average) were 58% off, and 86% had the right sign. So rev-vdW-DF2 missed our pass mark (0.2 eV and 25%, with differences under 50% off and 85% right in sign). RPBE met it. Trends between faces are barely tested. No measured case had a halogen, a precursor or a large ligand, or was on Mo or a silicide.", "A random 162 steps were searched again on PET-MAD alone, about three times as hard and from another seed. In rev-vdW-DF2 its top was over 0.1 eV lower (about 14% of a typical barrier) in 24, and that much higher in 11. Only 10 of the lower ones were converged saddles that lead to the products, and those were at most 0.5 eV lower.", "As a test of the program alone, VASP made r²SCAN+rVV10 single points on the same structures for 1099 steps of smaller fragments without spin. Its barriers differed from our DFT code's by a mean 0.004 eV (0.6% of their mean size), and by at most 0.03."], "outcome": "The top is a saddle that was converged on DFT's forces, with a negative curvature along its mode. DFT relaxations from its two sides gave the structures before and after it. Those could stop at 0.05 eV/Å, so either may be a shelf and no true minimum.", "top_above_the_reactants_eV": {"rev-vdW-DF2": 0.39, "r²SCAN+rVV10": 0.37, "optB88-vdW": 0.47, "RPBE": 0.35, "range": "0.12 eV, 30% of their mean size (0.10 eV without RPBE)"}, "reaction_energy_eV": {"rev-vdW-DF2": -0.41, "r²SCAN+rVV10": -0.51, "optB88-vdW": -0.37, "RPBE": -0.42, "range": "0.14 eV, 33% of their mean size (0.14 eV without RPBE)", "signs": "agree"}, "rates": {"about": "By transition-state theory, at kT/h over the highest in free energy of the top and the two sides, with no tunnelling, diffusion or count of equivalent paths. Where two fragments meet, a constant is per site, and is to be multiplied by both coverages. The adsorbate's atoms vibrate harmonically on a rigid slab, with imaginary modes and those under 50 cm⁻¹ raised to that, which understates the entropy of what is loosely bound.", "°C": [200, 300, 400], "forward": {"rev-vdW-DF2_zero_point_change_to_the_top_eV": -0.07, "rev-vdW-DF2_prefactor_over_the_top_at_300_°C_per_s": "1.2e+13", "log10_rate_constant_per_s": {"rev-vdW-DF2": [9.7, 10.3, 10.8], "r²SCAN+rVV10": [9.9, 10.5, 11.0], "optB88-vdW": [8.8, 9.6, 10.2], "RPBE": [10.1, 10.7, 11.1], "range": [1.3, 1.1, 0.9], "range_without_RPBE": [1.1, 0.9, 0.8]}}, "backward": {"rev-vdW-DF2_zero_point_change_to_the_top_eV": -0.01, "rev-vdW-DF2_prefactor_over_the_top_at_300_°C_per_s": "6.0e+12", "log10_rate_constant_per_s": {"rev-vdW-DF2": [4.3, 5.8, 6.9], "r²SCAN+rVV10": [3.5, 5.1, 6.3], "optB88-vdW": [3.9, 5.5, 6.6], "RPBE": [4.7, 6.2, 7.2], "range": [1.2, 1.1, 0.9], "range_without_RPBE": [0.8, 0.7, 0.6]}}}, "in_rev-vdW-DF2": {"apart": {"cyclo[CH2CH2CH2CH2CH2CH2CH2CH]*": "C to 1 Ir", "cyclo[CH2CH2CH2CH2CH2CH2CHCH]*": "C to 1 Ir (×2)", "H*": "H to 1 Ir"}, "along_the_path": {"before": {"eV_against_the_top_on_the_structures_mesh": -0.31, "parting_C3–H4_Å": 1.16, "bonded": "C to 1 Ir; H to 1 Ir"}, "top": {"eV_against_the_top_on_the_structures_mesh": 0.0, "parting_C3–H4_Å": 1.48, "bonded": "C to 1 Ir (×2); H to 1 Ir"}, "after": {"eV_against_the_top_on_the_structures_mesh": -0.6, "parting_C3–H4_Å": 2.45, "bonded": "C to 1 Ir (×2); H to 2 Ir"}}, "at_the_top": {"bonds_to_the_slab_Å": {"C1–Ir(s)": [2.14], "C3–Ir(s)": [2.4], "H4–Ir(s)": [1.62]}, "own_bonds_Å": {"C1–C3": 1.52, "C3–C6": 1.54, "C6–C9": 1.53, "C9–C12": 1.53, "C12–C15": 1.54, "C15–C18": 1.54, "C1–C21": 1.53, "C18–C21": 1.54}, "bader_charge_e": 0.06, "bader_charges_e": {"C1": -0.08, "C3": -0.07, "C6": 0.04, "C9": 0.05, "C12": 0.05, "C15": 0.04, "C18": 0.04, "C21": 0.04}, "work_function_eV": {"clean": 5.75, "with_it": 4.63}, "d_band_centre_of_the_bonded_atoms_when_clean_eV": -2.13, "largest_move_of_a_slab_atom_Å": 0.13, "wavenumbers_cm-1": "652i 33 50 65 107 148 166 177 245 261 320 336 366 385 459 500 535 658 731 748 791 808 832 901 914 947 960 990 1022 1037 1060 1082 1095 1113 1159 1173 1209 1221 1232 1269 1278 1292 1312 1323 1324 1331 1344 1352 1412 1415 1426 1433 1445 1452 2105 2883 2893 2918 2922 2929 2930 2933 2942 2945 2947 2960 2967 2972 2987", "structure_Å": "C1 0.00 0.00 2.20; H2 0.70 -0.81 2.46; C3 0.68 1.34 2.42; H4 1.28 2.45 1.66; H5 -0.06 2.07 2.79; C6 1.95 1.29 3.28; H7 2.75 0.83 2.67; H8 2.29 2.32 3.50; C9 1.82 0.50 4.59; H10 1.59 -0.55 4.35; H11 2.82 0.48 5.05; C12 0.83 1.03 5.62; H13 0.94 0.41 6.53; H14 1.13 2.06 5.92; C15 -0.66 1.04 5.23; H16 -1.23 1.19 6.16; H17 -0.89 1.92 4.62; C18 -1.17 -0.23 4.53; H19 -0.55 -1.10 4.80; H20 -2.18 -0.46 4.90; C21 -1.30 -0.15 2.99; H22 -1.98 0.69 2.74; H23 -1.81 -1.07 2.65; Ir(s) -0.31 -0.38 0.11; Ir(s) 1.03 1.96 0.13"}}, "run_times": ["a search for a fragment's poses with the learned potential PET-MAD (119 atoms): 313 s on 16 vCPUs (AMD EPYC).", "a search for a step's saddles with the learned potential PET-MAD (119 atoms): 957 s on 16 vCPUs (AMD EPYC).", "rev-vdW-DF2 search for a saddle and its ends in our DFT code, with the learned potential PET-MAD choosing the steps (119 atoms): 1,155 s on 16 vCPUs (AMD EPYC).", "rev-vdW-DF2 relaxation of a slab in our DFT code (96 atoms): 58 s on 16 vCPUs (AMD EPYC).", "rev-vdW-DF2 single point on a slab in our DFT code, with a search for lower electronic states, 3 runs (96 to 119 atoms): 37 to 482 s each on 16 vCPUs (AMD EPYC).", "r²SCAN+rVV10 single point on a slab in our DFT code, with a search for lower electronic states, 2 runs (96 to 119 atoms): 276 to 349 s each on 16 vCPUs (AMD EPYC).", "optB88-vdW single point on a slab in our DFT code, with a search for lower electronic states, 2 runs (96 to 119 atoms): 70 to 71 s each on 16 vCPUs (AMD EPYC).", "RPBE single point on a slab in our DFT code, with a search for lower electronic states, 2 runs (96 to 119 atoms): 52 to 60 s each on 16 vCPUs (AMD EPYC).", "rev-vdW-DF2 force constants of an adsorbate by finite differences in our DFT code, 4 runs (119 atoms): 689 to 1,070 s each on 16 vCPUs (AMD EPYC)."]}